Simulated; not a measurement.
{"formula": "Ti5MoGa2", "space_group": "P-4m2", "property": "electric field gradients and quadrupole couplings", "method": {"name": "r²SCAN", "program": "dft", "known_error": "In our tests on 74 crystals, none a known magnet or with a U, 83 quadrupole couplings lay typically 10% from the measured ones, but small ones can be far off, and in four salts with nearly degenerate d orbitals Fe's Mössbauer splittings were mostly 1.6 to 3 times too large."}, "notes": ["The gradients are for atoms at rest. Vzz is the tensor's principal value of largest size. A coupling is the size of eQVzz/h, for the isotope's tabulated quadrupole moment Q (Stone, IAEA, INDC(NDS)-0833, 2021). A site's number counts its element's sites in the structure's order.", "The gradients are those of the magnetic state, whose order, uneven filling of the orbitals or slight distortion can give a site a gradient or an asymmetry that the structure's symmetry forbids. Where it makes a site's atoms differ, the largest is given. An NQR line leaves out the hyperfine field of that order, which would split it."], "caution": "Some of these results are doubtful; see the notes after them.", "structure": {"cell": {"a": 5.043, "c": 5.004}, "sites": [["Ti", "1a", 0, 0, 0], ["Ti", "4k", 0.2495, 0.5, 0.2591], ["Mo", "1d", 0, 0, 0.5], ["Ga", "2g", 0, 0.5, 0.7502]], "relaxed_in": "r²SCAN", "starting_structure": "a calculated one from the Open Quantum Materials Database"}, "values": {"sites": {"Ti1": {"Vzz_1e21_V_per_m2": -0.66, "asymmetry": 0.0, "isotope": "49Ti", "quadrupole_coupling_size_MHz": 3.95, "highest_NQR_line_MHz": 0.846}, "Ti2": {"Vzz_1e21_V_per_m2": 4.01, "asymmetry": 0.14, "isotope": "49Ti", "quadrupole_coupling_size_MHz": 23.9, "highest_NQR_line_MHz": 5.12}, "Mo": {"Vzz_1e21_V_per_m2": 16.2, "asymmetry": 0.0, "isotope": "95Mo", "quadrupole_coupling_size_MHz": 8.6, "highest_NQR_line_MHz": 2.58}, "Ga": {"Vzz_1e21_V_per_m2": 0.96, "asymmetry": 0.42, "Vzz_axis": "at right angles to c", "isotope": "69Ga", "quadrupole_coupling_size_MHz": 3.98, "highest_NQR_line_MHz": 2.05}}}, "ground_state": {"method": "r²SCAN", "program": "dft", "energy_above_hull_meV_per_atom": 58, "magnetic_order": "ferromagnetic"}, "notes_on_the_results": {"notes": ["By Löwdin's projections, Ga's p orbital along the axis of Vzz holds 0.94 electrons, and the two across it 0.98 each on average. These counts move charge from anions to cations, so they compare only between sites with like neighbours, and to about 0.03 electron. In our tests an imbalance of under 0.2 electron followed the gradient poorly.", "At Ti1, Ti2 and Mo, a coarser mesh of k-points may change the gradient by up to a quarter, or by 0.04 × 10²¹ V/m² where it is small.", "The remaining notes are on the crystal's structure and ground state.", "DFT often gives a metal weak moments that the real one lacks, so this one's may not be real."]}, "run_times": {"this_property": ["r²SCAN single point with electric field gradients, 2 runs (8 atoms, spin-polarised): 56 s (1,458 k-points) and 2.6 min (3,136 k-points) on 16 vCPUs (Intel Xeon).", "r²SCAN single point (8 atoms, 768 k-points, spin-polarised): 2.1 min on 4 vCPUs (Intel Xeon).", "Together these used 65 vCPU-minutes."]}}